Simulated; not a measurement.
{"formula": "MgRuRhSn", "space_group": "F-43m", "property": "Mössbauer parameters", "of": {"nucleus": "119Sn"}, "method": {"name": "r²SCAN", "program": "dft", "known_error": "In our tests its isomer shifts missed 27 measured ones by 0.12 mm/s on average, and its splittings were typically a quarter off, and too large for tin(II)."}, "notes": ["The parameters are for atoms at rest. Velocities are for the γ ray of 23.87 keV.", "The isomer shift is against CaSnO₃ or SnO₂, from the density at the nucleus by a straight line that is fitted to the measured shifts of 27 sites. How well it ranks similar crystals hasn't been tested.", "The values leave out spin–orbit coupling."], "structure": {"cell": {"a": 6.277}, "sites": [["Mg", "4a", 0, 0, 0], ["Ru", "4c", 0.25, 0.25, 0.25], ["Rh", "4d", 0.75, 0.75, 0.75], ["Sn", "4b", 0.5, 0.5, 0.5]], "relaxed_in": "r²SCAN", "starting_structure": "a calculated one from the Open Quantum Materials Database"}, "values": {"sites": {"Sn": {"isomer_shift_mm_per_s": 1.21, "quadrupole_splitting_mm_per_s": 0}}}, "ground_state": {"method": "r²SCAN", "program": "dft", "energy_above_hull_meV_per_atom": 0, "magnetic_order": "none"}, "notes_on_the_results": {"notes": ["By Löwdin's projections, Sn's valence shell holds 1.32 s and 2.97 p electrons. These counts move charge from anions to cations, so they compare only between sites with like neighbours, and to about 0.03 electron. In a few test crystals an s electron was worth about +3.6 mm/s of shift, and a p electron −0.4."]}, "run_times": {"this_property": ["r²SCAN single point with electric field gradients, 2 runs (4 atoms): 17 s (19×19×19 k-mesh) and 35 s (25×25×25 k-mesh) on 4 vCPUs (AMD EPYC).", "r²SCAN single point (4 atoms, 15×15×15 k-mesh): 15 s on 4 vCPUs (AMD EPYC).", "Together these used 4.5 vCPU-minutes."]}}